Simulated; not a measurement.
{"series": "Capture at the (-1/-2) level of defects on a site of B in zinc-blende BAs", "what_changes": "the atom that is put in", "about": "These values are gathered from the members' own records, and the series may have further members that aren't given here. A pair of members is compared in the methods that have both. The methods disagree on it if two put it in opposite orders, each by more than any stated margin, and it's otherwise too close to tell if one is within that margin. Signs are counted likewise. A percentage is null where the mean size is within the margin. Agreement between methods doesn't show that they're right.", "quantities": [{"quantity": "the level above the valence band, in eV", "methods_and_checks": ["DFT, in supercells of 120 to 224 sites, with the screened hybrid HSE06, r²SCAN with 1/ε∞ of exact exchange (DD-r²SCAN), the middle-range hybrid HISS and plain r²SCAN. Each has its own band edges and its own curves, along the line between the two charges' minima. A small v is a vacancy. HSE06's levels passed their lab check, missing 55 measured ones, mostly in Si, Ge and GaN, by 0.13 eV on average (10% of the gap), while HISS's and r²SCAN's failed it. HSE06's differences within a host missed by 0.14 eV, nearly their own mean size, its only three in oxides were about 0.4 eV too shallow, and no gate oxide or silicon nitride was checked."], "members": [{"member": "v_B", "note": "Its own record has further notes.", "HSE06": 1.15, "DD-r²SCAN": 1.15, "HISS": 1.34, "r²SCAN": 0.89}, {"member": "Ni_B", "note": "Its own record has further notes.", "HSE06": 1.63, "DD-r²SCAN": 1.67, "HISS": 1.78, "r²SCAN": 1.37}, {"member": "Cu_B", "HSE06": 0.99, "DD-r²SCAN": 1.01, "HISS": 1.12, "r²SCAN": 0.81}], "agreement": {"margin": 0.03, "all methods": {"on_each_member's_sign": {"agree": 3, "disagree": 0}, "on_each_pair's_order": {"agree": 3, "disagree": 0}}, "DD-r²SCAN against HSE06": {"on_each_member's_sign": {"agree": 3, "disagree": 0}, "on_each_pair's_order": {"agree": 3, "disagree": 0}, "mean_difference": 0.02, "mean_absolute_difference_as_percent_of_the_mean_size": 1.6, "mean_absolute_difference_in_changes_between_members_as_percent_of_their_mean_size": 6.3}, "HISS against HSE06": {"on_each_member's_sign": {"agree": 3, "disagree": 0}, "on_each_pair's_order": {"agree": 3, "disagree": 0}, "mean_difference": 0.157, "mean_absolute_difference_as_percent_of_the_mean_size": 12.5, "mean_absolute_difference_in_changes_between_members_as_percent_of_their_mean_size": 9.4}, "r²SCAN against HSE06": {"on_each_member's_sign": {"agree": 3, "disagree": 0}, "on_each_pair's_order": {"agree": 3, "disagree": 0}, "mean_difference": -0.233, "mean_absolute_difference_as_percent_of_the_mean_size": 18.6, "mean_absolute_difference_in_changes_between_members_as_percent_of_their_mean_size": 12.5}}}, {"quantity": "the mean of the two charges' relaxation energies, in eV", "methods_and_checks": ["DFT, in supercells of 120 to 224 sites, with the screened hybrid HSE06, r²SCAN with 1/ε∞ of exact exchange (DD-r²SCAN), the middle-range hybrid HISS and plain r²SCAN. Each has its own band edges and its own curves, along the line between the two charges' minima. A small v is a vacancy. These missed their lab check: 20 in HSE06, mostly in GaN, were too large by 0.17 eV on average (53% of their mean), as an offset and not a factor, though changes within a host were good to 28%."], "members": [{"member": "v_B", "note": "Its own record has further notes.", "HSE06": 0.13, "DD-r²SCAN": 0.15, "HISS": 0.15, "r²SCAN": 0.08}, {"member": "Ni_B", "note": "Its own record has further notes.", "HSE06": 0.14, "DD-r²SCAN": 0.15, "HISS": 0.14, "r²SCAN": 0.14}, {"member": "Cu_B", "HSE06": 0.11, "DD-r²SCAN": 0.1, "HISS": 0.13, "r²SCAN": 0.08}], "agreement": {"margin": 0.03, "all methods": {"on_each_member's_sign": {"agree": 3, "disagree": 0}, "on_each_pair's_order": {"agree": 0, "disagree": 0, "too_close_to_tell": 3}}, "DD-r²SCAN against HSE06": {"on_each_member's_sign": {"agree": 3, "disagree": 0}, "on_each_pair's_order": {"agree": 0, "disagree": 0, "too_close_to_tell": 3}, "mean_difference": 0.00667, "mean_absolute_difference_as_percent_of_the_mean_size": 10.5, "mean_absolute_difference_in_changes_between_members_as_percent_of_their_mean_size": null}, "HISS against HSE06": {"on_each_member's_sign": {"agree": 3, "disagree": 0}, "on_each_pair's_order": {"agree": 0, "disagree": 0, "too_close_to_tell": 3}, "mean_difference": 0.0133, "mean_absolute_difference_as_percent_of_the_mean_size": 10.5, "mean_absolute_difference_in_changes_between_members_as_percent_of_their_mean_size": null}, "r²SCAN against HSE06": {"on_each_member's_sign": {"agree": 3, "disagree": 0}, "on_each_pair's_order": {"agree": 0, "disagree": 0, "too_close_to_tell": 3}, "mean_difference": -0.0267, "mean_absolute_difference_as_percent_of_the_mean_size": 21.1, "mean_absolute_difference_in_changes_between_members_as_percent_of_their_mean_size": null}}}, {"quantity": "the classical barrier to capturing an electron, in eV, where the level is in the gap and the curves give one under 2.5", "methods_and_checks": ["DFT, in supercells of 120 to 224 sites, with the screened hybrid HSE06, r²SCAN with 1/ε∞ of exact exchange (DD-r²SCAN), the middle-range hybrid HISS and plain r²SCAN. Each has its own band edges and its own curves, along the line between the two charges' minima. A small v is a vacancy. These missed their lab check: half of 16 in HSE06 were 0.12 to 2.3 eV where the measured activation energy is under 0.09, so a high one doesn't show that the real capture is slow."], "members": [{"member": "v_B", "note": "Its own record has further notes. HSE06's, DD-r²SCAN's and HISS's rest on an extended curve."}, {"member": "Ni_B", "note": "Its own record has further notes. HSE06's, DD-r²SCAN's and HISS's rest on an extended curve.", "HSE06": 0.01, "DD-r²SCAN": 0.01, "r²SCAN": 0.03}, {"member": "Cu_B"}]}]}